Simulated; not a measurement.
{"material": "Fd-3m LaRu₂(111) on P-3m1 HfTe₂(0001)", "family": "joints between two conductors", "design": {"substrate": "HfTe2", "film": "LaRu2", "fit": 1}, "method": "One abrupt interface between two stoichiometric slabs in vacuum, at 0 K, with the film strained to the substrate. Indices are on the axes of each space group's standard setting. Each crystal was relaxed beforehand in r²SCAN+rVV10 in VASP. The learned potential PET-MAD ranked its faces and endings, and with D3 chose the arrangement, and but for magnetic metals and some other magnets set the film's thinning and inner displacements and each slab's far face, which DFT holds as they are. r²SCAN+rVV10 in our DFT code (PAW, 480 eV, dipole correction) relaxed up to 6 Å on each side of the interface, and the same atoms of each slab alone, for up to three pairs of endings. The values are those of the pair with the highest work of separation less the cost of its two cuts, which is the potential's less what the bare slabs gain in DFT.", "check_against_measurements": {"summary": "The works were compared with published values for 30 pairs. The 6 pairs of solid elements, whose values rest on estimated surface energies, were 0.27 J/m² off (root mean square), but the 24 of a metal on a carbide, nitride or boride, mostly measured as liquid drops and then raised by 28% (the median by which the solid metals' calculated surface energies exceed their liquids' measured surface tensions), were 1.3 J/m² too high on average, and their differences hardly beat predicting none (1.15 against 1.26 J/m²). The work functions of 41 faces, nearly all of elements, were 0.31 eV off, and 0.11 eV too low on average. Works between other compounds, and the distance, are unchecked. About a fifth of the library was added after this comparison: most of its magnets, ordered alloys and semimetals, every crystal of over 24 atoms, and those with Pr, Nd or a noble gas.", "properties": {"work of separation": {"bar": "missed, with an error in a change of 1.18 J/m², against a bar of 0.45 and 1.44 for predicting no change", "least_change_taken_as_resolved": "1.45 J/m²"}, "contact potential": {"bar": "missed, with an error in a change of 0.41 eV, against a bar of 0.30 and 0.82 for predicting no change", "least_change_taken_as_resolved": "0.45 eV"}}}, "warnings": ["Nothing tests how far the two crystals would react in time, or whether this interface could be grown. Other faces, endings or oxygen contents can give very different values."], "caution": "Some of these results are doubtful; see the notes after them.", "substrate": {"formula": "HfTe2", "space_group": "P-3m1", "lattice_lengths_A": [3.964, 3.964, 6.768], "face": "(0001)", "cells_in_the_ending": 1, "outer_planes_before_relaxing": "Te, Hf at 1.7 Å", "on_the_relaxed_bare_face": "each element's outermost atom lies at a depth of 0.0 Å for Te and 1.8 Å for Hf", "bare_work_function_eV": 4.85}, "film": {"formula": "LaRu2", "space_group": "Fd-3m", "lattice_lengths_A": [7.657, 7.657, 7.657], "face": "(111)", "cells_in_the_ending": 1, "outer_planes_before_relaxing": "Ru, La at 0.6 Å, Ru₃ at 2.2 Å", "on_the_relaxed_bare_face": "each element's outermost atom lies at a depth of 0.0 Å for Ru and 0.0 Å for La", "note": "The lattice lengths are the unstrained crystal's, and the bare levels the strained film's.", "bare_work_function_eV": 2.78}, "fit": "4 cells of LaRu₂(111) on 7 of HfTe₂(0001), with [1-10] along [5-4-10], in 95.3 Å² and 114 atoms; the film is strained by −3.1% and −3.1% in the plane and +5.6% along its normal", "values": {"work_of_separation_J_per_m2": 1.41, "shortest_distance_across_A": 2.61, "contact_potential_eV": -2.07}, "standard_errors": {}, "definitions": {"work_of_separation_J_per_m2": "The energy to part the interface into two relaxed slabs, with the film still strained.", "shortest_distance_across_A": "The shortest distance between an atom of the substrate and one of the film.", "contact_potential_eV": "The film's work function less the substrate's, on the bare faces that join."}, "search": ["the learned potential PET-MAD, with D3's dispersion, relaxed 32 placings of 2 pairs of endings, and has a work of separation of 1.53 J/m² for this one", "HfTe₂ ends, before relaxing and in one cell of its face, in Te, Hf at 1.7 Å", "LaRu₂ ends, before relaxing and in one cell of its face, in Ru, La at 0.6 Å, Ru₃ at 2.2 Å"], "other_endings": ["in the same DFT with LaRu₂ ending in La, Ru₃ at 1.7 Å, which ranks 0.37 J/m² behind: contact potential −2.82 eV and work of separation 1.07 J/m², with a bare work function of 2.03 eV for LaRu₂ and La–Te nearest across (its joined cell's furthest atom, of La, moved 0.74 Å)"], "bonding": "shortest distance across 2.61 Å (Ru–Te, the film's atom first); contacts within 1.17 times their covalent radii and 0.7 Å of both atoms' shortest: Ru–Te 7.3 per nm² at 2.61–3.27 Å, La–Te 9.4 per nm² at 3.18–3.43 Å", "structure": {"cell_A": [[-1.982, 10.299, 0.0], [-7.928, -6.866, 0.0], [0.0, 0.0, 40.32]], "symbols": "Te Hf Te Te Hf Te Te Hf Te Te Hf Te Te Hf Te Te Hf Te Te Hf Te Te Hf Te Te Hf Te Te Hf Te Te Hf Te Te Hf Te Te Hf Te Te Hf Te La Ru Ru Ru La Ru La Ru Ru Ru La Ru La Ru Ru Ru La Ru La Ru Ru Ru La Ru La Ru Ru Ru La Ru La Ru Ru Ru La Ru La Ru Ru Ru La Ru La Ru Ru Ru La Ru La Ru Ru Ru La Ru La Ru Ru Ru La Ru La Ru Ru Ru La Ru La Ru Ru Ru La Ru", "substrate_atoms": 42, "positions_from_the_learned_potential_A": [[-3.97, -2.29, 7.44], [-5.95, -3.44, 9.19], [-5.95, -1.14, 10.94], [-4.01, -2.4, 14.21], [-5.98, -3.63, 16.04], [-5.75, -1.24, 17.57], [-5.95, 1.14, 7.44], [-7.93, -0.01, 9.19], [-7.93, 2.29, 10.94], [-6.03, 1.23, 14.21], [-7.91, -0.09, 15.93], [-7.88, 2.14, 17.83], [-1.99, 1.14, 7.44], [-3.97, -0.01, 9.19], [-3.97, 2.29, 10.94], [-1.87, 1.17, 14.21], [-3.97, -0.0, 15.66], [-4.15, 2.18, 17.55], [-3.97, 4.57, 7.44], [-5.95, 3.42, 9.19], [-5.95, 5.72, 10.94], [-4.03, 4.61, 14.26], [-6.11, 3.57, 16.02], [-5.84, 5.84, 17.84], [-7.93, 4.57, 7.44], [-1.99, 10.29, 9.19], [-7.93, -4.58, 10.94], [-7.93, 4.58, 14.11], [-9.72, 3.51, 16.03], [-8.09, -4.54, 17.85], [-7.93, -2.29, 7.44], [-1.99, 3.42, 9.19], [-1.99, 5.72, 10.94], [-7.92, -2.36, 14.26], [-2.06, 3.46, 15.92], [-1.99, 5.72, 17.76], [-1.99, 8.01, 7.44], [-3.97, 6.86, 9.19], [-1.99, -1.14, 10.94], [-1.93, 8.06, 14.27], [-3.91, 6.92, 15.92], [-1.99, -0.92, 17.56], [-7.96, -3.42, 32.88], [-5.96, -1.73, 31.31], [-8.45, -0.85, 31.31], [-5.47, -4.27, 31.31], [-7.96, -3.43, 29.52], [-6.96, -0.57, 29.03], [-4.98, -2.86, 28.38], [-7.95, 0.58, 26.65], [-5.47, -0.28, 26.65], [-7.46, -2.0, 26.65], [-5.01, -2.84, 24.83], [-7.98, -3.45, 24.45], [-6.85, -0.52, 23.68], [-6.08, 6.24, 22.02], [-6.56, -3.18, 21.83], [-4.51, -1.34, 21.76], [-7.21, -0.26, 20.14], [-5.19, -2.76, 19.85], [-8.95, 1.73, 32.88], [-6.95, 3.42, 31.31], [-7.46, -6.0, 31.31], [-6.46, 0.88, 31.31], [-8.95, 1.72, 29.52], [-7.95, 4.58, 29.03], [-5.97, 2.29, 28.38], [-6.96, -4.57, 26.65], [-6.46, 4.87, 26.65], [-8.45, 3.15, 26.65], [-5.93, 2.32, 24.83], [-8.91, 1.69, 24.44], [-7.94, 4.58, 23.66], [-4.88, 1.12, 21.76], [-7.44, 2.12, 22.03], [-5.45, 3.81, 21.83], [-7.94, 4.57, 20.01], [-5.76, 2.39, 19.84], [-4.0, 0.02, 32.88], [-2.0, 1.7, 31.31], [-4.48, 2.58, 31.31], [-1.5, -0.84, 31.31], [-3.99, 0.0, 29.52], [-3.0, 2.86, 29.03], [-1.02, 0.58, 28.38], [-3.99, 4.01, 26.65], [-1.51, 3.15, 26.65], [-3.49, 1.44, 26.65], [-1.0, 0.53, 24.83], [-3.98, -0.0, 24.32], [-3.01, 2.74, 23.68], [-1.93, 9.65, 21.83], [-2.55, 0.21, 21.78], [-0.4, 1.93, 22.02], [-2.6, 2.91, 20.14], [-0.99, 0.34, 19.85], [-4.99, 5.16, 32.88], [-2.99, 6.85, 31.31], [-3.49, -2.57, 31.31], [-2.5, 4.31, 31.31], [-4.98, 5.15, 29.52], [-3.99, 8.01, 29.03], [-2.01, 5.73, 28.38], [-3.0, -1.14, 26.65], [-2.5, 8.3, 26.65], [-4.48, 6.59, 26.65], [-2.0, 5.73, 25.0], [-4.97, 5.19, 24.45], [-4.07, 8.08, 23.68], [-8.8, -2.33, 22.28], [-3.6, 5.34, 22.28], [-1.55, 7.29, 22.28], [-4.13, 7.65, 20.14], [-2.01, 5.71, 20.43]], "relaxed_positions_A": [[-3.97, -2.29, 7.44], [-5.95, -3.44, 9.19], [-5.95, -1.14, 10.94], [-3.99, -2.32, 14.17], [-5.98, -3.5, 15.9], [-5.83, -1.25, 17.65], [-5.95, 1.14, 7.44], [-7.93, -0.01, 9.19], [-7.93, 2.29, 10.94], [-5.99, 1.16, 14.17], [-7.9, -0.04, 15.91], [-7.91, 2.23, 17.72], [-1.99, 1.14, 7.44], [-3.97, -0.01, 9.19], [-3.97, 2.29, 10.94], [-1.97, 1.16, 14.17], [-3.97, 0.0, 15.81], [-4.13, 2.24, 17.66], [-3.97, 4.57, 7.44], [-5.95, 3.42, 9.19], [-5.95, 5.72, 10.94], [-3.99, 4.62, 14.21], [-6.01, 3.48, 15.89], [-5.92, 5.79, 17.73], [-7.93, 4.57, 7.44], [-1.99, 10.29, 9.19], [-7.93, -4.58, 10.94], [-7.95, 4.58, 14.12], [-9.87, 3.46, 15.89], [-8.01, -4.59, 17.74], [-7.93, -2.29, 7.44], [-1.99, 3.42, 9.19], [-1.99, 5.72, 10.94], [-7.97, -2.32, 14.21], [-2.05, 3.42, 15.92], [-2.0, 5.73, 17.69], [-1.99, 8.01, 7.44], [-3.97, 6.86, 9.19], [-1.99, -1.14, 10.94], [-1.96, 8.0, 14.2], [-3.97, 6.94, 15.91], [-1.97, -0.97, 17.65], [-7.95, -3.41, 33.03], [-5.95, -1.72, 31.45], [-8.44, -0.84, 31.45], [-5.46, -4.27, 31.45], [-7.95, -3.42, 29.67], [-6.95, -0.56, 29.18], [-4.97, -2.85, 28.53], [-7.94, 0.59, 26.8], [-5.46, -0.27, 26.8], [-7.45, -1.99, 26.8], [-5.01, -2.84, 25.01], [-7.96, -3.37, 24.53], [-6.91, -0.46, 23.8], [-6.13, 6.22, 22.16], [-6.61, -3.2, 21.91], [-4.56, -1.26, 21.92], [-7.34, -0.03, 20.19], [-5.23, -2.61, 20.04], [-8.95, 1.74, 33.03], [-6.94, 3.43, 31.45], [-7.45, -5.99, 31.45], [-6.45, 0.88, 31.45], [-8.94, 1.73, 29.67], [-7.94, 4.59, 29.18], [-5.96, 2.3, 28.53], [-6.95, -4.56, 26.8], [-6.46, 4.88, 26.8], [-8.44, 3.16, 26.8], [-5.91, 2.32, 25.01], [-8.96, 1.73, 24.51], [-7.94, 4.57, 23.82], [-4.8, 1.13, 21.91], [-7.42, 2.22, 22.13], [-5.35, 3.87, 21.97], [-7.9, 4.56, 20.1], [-5.61, 2.4, 20.05], [-3.99, 0.02, 33.03], [-1.99, 1.71, 31.45], [-4.47, 2.59, 31.45], [-1.5, -0.83, 31.45], [-3.98, 0.01, 29.67], [-2.99, 2.87, 29.18], [-1.01, 0.59, 28.53], [-3.98, 4.02, 26.8], [-1.5, 3.16, 26.8], [-3.48, 1.44, 26.8], [-1.01, 0.53, 25.01], [-3.98, 0.01, 24.44], [-2.92, 2.8, 23.8], [-1.88, 9.54, 21.93], [-2.51, 0.18, 21.93], [-0.29, 1.87, 22.15], [-2.34, 2.91, 20.22], [-1.02, 0.22, 20.02], [-4.98, 5.17, 33.03], [-2.98, 6.86, 31.45], [-3.48, -2.56, 31.45], [-2.49, 4.32, 31.45], [-4.97, 5.16, 29.67], [-3.98, 8.02, 29.18], [-2.0, 5.74, 28.53], [-2.99, -1.13, 26.8], [-2.49, 8.31, 26.8], [-4.47, 6.59, 26.8], [-2.01, 5.75, 25.12], [-4.95, 5.12, 24.53], [-4.1, 8.01, 23.8], [-8.72, -2.2, 22.34], [-3.52, 5.31, 22.23], [-1.68, 7.23, 22.32], [-4.23, 7.46, 20.21], [-1.93, 5.62, 20.29]], "largest_force_eV_per_A": 0.034}, "notes_on_the_results": {"warnings": ["HfTe₂ has few states at its Fermi level, which its faces, strain or doping can therefore move, and it's calculated without spin–orbit coupling."]}, "run_times": ["structure search with the learned potential PET-MAD and D3 (114 atoms): 212 s on 16 vCPUs (AMD EPYC).", "r²SCAN+rVV10 relaxation of a slab in our DFT code, 3 runs (42 to 114 atoms): 25 to 699 s each on 16 vCPUs (AMD EPYC).", "r²SCAN+rVV10 single point of a slab in our DFT code, 2 runs (114 atoms): 521 to 563 s each on 60 vCPUs (AMD EPYC).", "r²SCAN+rVV10 single point of a slab in our DFT code (42 atoms): 169 s on 16 vCPUs (AMD EPYC).", "r²SCAN+rVV10 relaxation of a slab in our DFT code, 2 runs (72 atoms): 954 to 1,042 s each on 16 vCPUs (AMD EPYC).", "r²SCAN+rVV10 single point of a slab in our DFT code, 2 runs (72 atoms): 1,181 to 1,653 s each on 16 vCPUs (AMD EPYC)."]}